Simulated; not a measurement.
{"formula": "NiVTe2", "space_group": "Pmna", "property": "magnetic ordering temperature, exchange couplings and magnons", "method": {"name": "r²SCAN linear response, with a classical Monte Carlo", "program": "The DFT code and UppASD 6.0.2"}, "notes": ["The spins are turned slightly, with all the electrons free to relax, and the energy is mapped on E = −Σ J e·e over pairs of unit vectors, so a positive J favours parallel spins.", "The Curie–Weiss temperature is much rougher than an ordering temperature, and can have the wrong sign where couplings compete.", "A coupling's neighbours are the number of such pairs that an atom of its first site has, on average.", "The values leave out spin–orbit coupling.", "The remaining notes are on the crystal's structure and ground state.", "r²SCAN+rVV10 can give a metal moments that are too large, or that the real one lacks, and can choose the wrong order."], "caution": "Some of these results are doubtful; see the notes after them.", "values": {"neel_temperature_K": 433, "mean_field_temperature_K": 688, "curie_weiss_temperature_K": -543, "model_keeps_the_order": true, "magnon_bandwidth_meV": 331, "fastest_magnon_speed_km_per_s": 110, "slowest_magnon_speed_km_per_s": 28, "mean_spins_with_what_they_induce_μB": {"V": 1.51}, "chief_couplings": [{"pair": "V–V", "distance_Å": 3.12, "neighbours": 2, "spins": "opposed", "J_meV": -40.5}, {"pair": "V–V", "distance_Å": 3.34, "neighbours": 1, "spins": "opposed", "J_meV": -9.3}, {"pair": "V–V", "distance_Å": 4.51, "neighbours": 1, "spins": "opposed", "J_meV": -27.2}, {"pair": "V–V", "distance_Å": 4.98, "neighbours": 4, "spins": "parallel", "J_meV": 12.3}, {"pair": "V–V", "distance_Å": 6.13, "neighbours": 2, "spins": "parallel", "J_meV": -6.9}, {"pair": "V–V", "distance_Å": 6.98, "neighbours": 2, "spins": "opposed", "J_meV": -13.7}, {"pair": "V–V", "distance_Å": 7.27, "neighbours": 2, "spins": "parallel", "J_meV": 1.1}, {"pair": "V–V", "distance_Å": 7.89, "neighbours": 2, "spins": "opposed", "J_meV": 4.2}]}, "structure": {"cell": {"a": 7.852, "b": 7.274, "c": 6.132}, "sites": [["Ni", "4h", 0, 0.1204, 0.151], ["V", "4e", 0.2871, 0, 0], ["Te", "4g", 0.25, 0.3144, 0.25], ["Te", "4h", 0, 0.2117, 0.7521]], "relaxed_in": "r²SCAN+rVV10", "starting_structure": "a calculated one, made by putting other elements into a structure from the Materials Project or the Crystallography Open Database and relaxing it with the learned potential PET-OMat"}, "ground_state": {"method": "r²SCAN+rVV10", "program": "dft", "energy_above_hull_meV_per_atom": 13, "magnetic_order": "antiferromagnetic"}, "notes_on_the_results": {"notes": ["With all its spins parallel, the crystal lies 48 meV per spin above this order in r²SCAN+rVV10, which is far less than in the model. So its spins don't follow the model, and none of these values can be relied on.", "In this calculation it is a metal.", "All of one atom's couplings add up to: V +178 meV. In such a sum each counts as positive where it favours this order. The model fades them out between 12 and 24 Å, and each sum is of the faded ones, though the chief couplings are given whole. In the model, parallel spins lie 159 meV per spin above this order, with the structure held.", "In the model this order is stable against every small turn, so no spiral, canting or other order lies lower.", "In one direction its order has next to no stiffness, since its layers or chains are hardly coupled or since couplings cancel, and a lone layer or chain of such spins never quite orders. So the Monte Carlo's figure is only an estimate: the temperature at which the order spreads across the finite sample that was simulated, or across one of its layers. Whether and where the real crystal orders would depend on its anisotropy and on quantum fluctuations, which are left out.", "The magnons are from linear spin-wave theory without anisotropy. The higher magnons would be broadened by the electrons' spin flips.", "The response is on a k-mesh of 256 points, with a smearing of 0.1 eV.", "A metal's distant couplings converge slowly. In our test on 142 metals of up to 16 atoms, by the force theorem, a k-mesh 1.5 times as fine, with the couplings faded out by 36 Å, changed the mean-field temperature by a median 1%. It changed those stiffnesses and magnon speeds that we would give as values by a median 3%, and one in ten by over 14%, and it reversed the order's stability against small turns in 9 of the metals.", "The remaining notes are on the crystal's structure and ground state.", "A non-collinear magnetic order, of which none was calculated, is likely to be lower.", "Against the structure on which the magnetic orders were first compared, the lowest one's relaxation strains the crystal by up to 1.3% and shifts atoms by up to 0.08 Å."]}, "run_times": {"this_property": ["r²SCAN single point (16 atoms, 48 k-points, spin-polarised, light settings): 34 s on 4 vCPUs (Intel Xeon 6975P-C).", "r²SCAN single point with exchange couplings (16 atoms, 256 k-points, spin-polarised): 37 min on 16 vCPUs (Intel Xeon).", "UppASD, classical Heisenberg Monte Carlo temperature scan with the model's ground state and spin waves (4 spins and 1,320 couplings per cell, supercells of some thousands of spins): 7.7 min on 2 vCPUs (AMD EPYC).", "Together these used 10 vCPU-hours."]}}